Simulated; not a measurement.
{"step": "SiH2F* → SiHF* + H*", "face": "Ir(211)", "about": "Part of a network of reactions for the thermal atomic layer deposition of Ir on itself. The slab was cut from the crystal at rev-vdW-DF2's lattice (a = 3.859 Å), and is 8.5 Å thick, with its lowest 50% of atoms held. It has (111) terraces three atoms wide, between (100) steps. In rev-vdW-DF2's tests of this slab with Cl, CO and an adatom, a finer k-mesh than the energies' moved an energy of adsorption by up to 0.008 eV (0.4%), a wider cell (where the site was the same) by 0.009 eV (0.5%), and more held layers by 0.02 eV (1.2%), where the percentages are of those energies' mean size.", "method": "Plane-wave PAW DFT in our DFT code. rev-vdW-DF2 made the structures and vibrations, from starts that learned potentials proposed, and r²SCAN+rVV10, optB88-vdW and RPBE are single points on those structures. optB88-vdW is close kin to rev-vdW-DF2, so their agreement shows little, and RPBE has no dispersion, so it binds large fragments too weakly. A star marks what is adsorbed. Each fragment is alone in its cell on a clean face, where a film that grows is crowded and rough. Energies are electronic, with no zero-point energy unless they say so. The slab is Ir72, with its lowest 36 atoms held, in a cell of 1.09 nm² by 25 Å, with a dipole correction. Its k-mesh is 2×2 shifted for structures and 3×3 shifted for energies, which are extrapolated from a Gaussian smearing of 0.2 eV. Each energy had a search for lower electronic states. rev-vdW-DF2's also tested for a magnet, and the other methods have spin only where it found one. Wavenumbers are with the slab held still, so by the reduced mass the stretch of a bond to one of its atoms is too low, by up to about half where that atom is much the lighter. Reactants and products are each at their lowest found, and apart, from runs that aren't among those timed here. Atoms count as bonded within 1.22 times the sum of their covalent radii plus 0.1 Å, and hollows of different stacking aren't told apart.", "search": "The learned potential PET-MAD began 18 scans and 40 guesses with the bonds half made, and refined the lowest, which it also tried at 24 other places. Another learned potential climbed from 32 copies of the lowest tops. DFT tried 3 of the lowest paths, and a lower one may exist. Moves between sites and conformers are taken to be faster than the step. One calculator jumped between all these structures, which is the likely cause of any warning on its trajectory's energy.", "known_errors": ["Against 15 barriers of small molecules on Ru, Rh, Ir and NiAl, derived from measurements (three are those of functionals that match molecular beams, one of them RPBE), the mean absolute error was 0.41 eV (46% of the mean size) in rev-vdW-DF2, 0.50 (55%) in r²SCAN+rVV10, 0.35 (39%) in optB88-vdW and 0.16 (18%) in RPBE. On average rev-vdW-DF2 put the 7 from the gas 0.56 eV (77%) too low, the 5 splittings on the surface 0.29 eV (31%) too low and the 3 recombinations 0.28 eV (22%) too high. In rev-vdW-DF2, 29 differences between them of over 0.2 eV (0.87 on average) were 58% off, and 86% had the right sign. So rev-vdW-DF2 missed our pass mark (0.2 eV and 25%, with differences under 50% off and 85% right in sign). RPBE met it. Trends between faces are barely tested. No measured case had a halogen, a precursor or a large ligand, or was on Mo or a silicide.", "A random 162 steps were searched again on PET-MAD alone, about three times as hard and from another seed. In rev-vdW-DF2 its top was over 0.1 eV lower (about 14% of a typical barrier) in 24, and that much higher in 11. Only 10 of the lower ones were converged saddles that lead to the products, and those were at most 0.5 eV lower.", "As a test of the program alone, VASP made r²SCAN+rVV10 single points on the same structures for 1099 steps of smaller fragments without spin. Its barriers differed from our DFT code's by a mean 0.004 eV (0.6% of their mean size), and by at most 0.03."], "outcome": "The top is a saddle that was converged on DFT's forces, with a negative curvature along its mode. DFT relaxations from its two sides gave the structures before and after it. Those could stop at 0.05 eV/Å, so either may be a shelf and no true minimum. The saddle's mode hardly changes the reacting Si–H distance, so it's mainly another motion, such as a turn, a slide or an approach to the slab.", "top_above_the_reactants_eV": {"rev-vdW-DF2": 0.12, "r²SCAN+rVV10": 0.15, "optB88-vdW": 0.14, "RPBE": 0.11, "range": "0.04 eV, 31% of their mean size (0.03 eV without RPBE)"}, "reaction_energy_eV": {"rev-vdW-DF2": -1.43, "r²SCAN+rVV10": -1.56, "optB88-vdW": -1.31, "RPBE": -1.35, "range": "0.25 eV, 18% of their mean size (0.25 eV without RPBE)", "signs": "agree"}, "rates": {"about": "By transition-state theory, at kT/h over the highest in free energy of the top and the two sides, with no tunnelling, diffusion or count of equivalent paths. Where two fragments meet, a constant is per site, and is to be multiplied by both coverages. The adsorbate's atoms vibrate harmonically on a rigid slab, with imaginary modes and those under 50 cm⁻¹ raised to that, which understates the entropy of what is loosely bound.", "°C": [200, 300, 400], "forward": {"rev-vdW-DF2_zero_point_change_to_the_top_eV": -0.03, "rev-vdW-DF2_prefactor_over_the_top_at_300_°C_per_s": "8.4e+12", "log10_rate_constant_per_s": {"rev-vdW-DF2": [11.9, 12.1, 12.3], "r²SCAN+rVV10": [11.6, 11.9, 12.1], "optB88-vdW": [11.7, 11.9, 12.1], "RPBE": [12.1, 12.2, 12.4], "range": [0.5, 0.3, 0.3], "range_without_RPBE": [0.3, 0.2, 0.2]}}, "backward": {"rev-vdW-DF2_zero_point_change_to_the_top_eV": 0.01, "rev-vdW-DF2_prefactor_over_the_top_at_300_°C_per_s": "2.2e+13", "log10_rate_constant_per_s": {"rev-vdW-DF2": [-3.3, -0.4, 1.7], "r²SCAN+rVV10": [-4.9, -1.7, 0.6], "optB88-vdW": [-2.3, 0.5, 2.4], "RPBE": [-2.3, 0.5, 2.4], "range": [2.6, 2.2, 1.8], "range_without_RPBE": [2.6, 2.2, 1.8]}}}, "in_rev-vdW-DF2": {"apart": {"SiH2F*": "Si to 1 Ir", "SiHF*": "Si to 2 Ir", "H*": "H to 2 Ir"}, "along_the_path": {"before": {"eV_against_the_top_on_the_structures_mesh": -0.12, "parting_Si2–H4_Å": 1.5, "bonded": "Si to 1 Ir"}, "top": {"eV_against_the_top_on_the_structures_mesh": 0.0, "parting_Si2–H4_Å": 1.51, "bonded": "Si to 2 Ir"}, "after": {"eV_against_the_top_on_the_structures_mesh": -1.57, "parting_Si2–H4_Å": 2.92, "bonded": "Si to 2 Ir; H to 2 Ir"}}, "at_the_top": {"bonds_to_the_slab_Å": {"Si2–Ir(s)": [2.42, 2.73]}, "own_bonds_Å": {"F1–Si2": 1.64, "Si2–H3": 1.49, "Si2–H4": 1.51}, "bader_charge_e": 0.27, "bader_charges_e": {"F1": -0.85, "Si2": 2.36, "H3": -0.64, "H4": -0.59}, "work_function_eV": {"clean": 5.53, "with_it": 5.77}, "d_band_centre_of_the_bonded_atoms_when_clean_eV": -1.9, "largest_move_of_a_slab_atom_Å": 0.04, "wavenumbers_cm-1": "177i 40 49 102 188 348 675 770 787 853 2014 2136", "structure_Å": "F1 0.00 0.00 2.89; Si2 1.35 -0.08 1.98; H3 1.98 1.27 2.01; H4 2.23 -1.06 2.73; Ir(s) 1.58 -1.49 0.02; Ir(s) -0.51 0.21 0.01"}}, "doubts": ["Some of these results are doubtful; see the notes after them."], "notes_on_the_results": {"doubts": ["SiH2F* has a pose 0.61 eV lower in rev-vdW-DF2 that counts as broken, though its Si–H distance is only 2.14 Å, so its energy depends on where a bond is taken to end."]}, "run_times": ["a search for a fragment's poses with the learned potential PET-MAD (76 atoms): 305 s on 16 vCPUs (Intel Xeon).", "a search for a step's saddles with the learned potential PET-MAD (76 atoms): 1,561 s on 16 vCPUs (Intel Xeon).", "rev-vdW-DF2 search for a saddle and its ends in our DFT code, with the learned potential PET-MAD choosing the steps, 2 runs (76 atoms): 547 to 2,722 s each on 16 vCPUs (AMD EPYC, Intel Xeon).", "rev-vdW-DF2 relaxation of a slab in our DFT code (72 atoms): 37 s on 16 vCPUs (AMD EPYC).", "rev-vdW-DF2 single point on a slab in our DFT code, with a search for lower electronic states, 3 runs (72 to 76 atoms): 23 to 512 s each on 16 vCPUs (AMD EPYC).", "r²SCAN+rVV10 single point on a slab in our DFT code, with a search for lower electronic states, 2 runs (72 to 76 atoms): 120 to 169 s each on 16 vCPUs (AMD EPYC).", "optB88-vdW single point on a slab in our DFT code, with a search for lower electronic states, 2 runs (72 to 76 atoms): 48 to 65 s each on 16 vCPUs (AMD EPYC, Intel Xeon).", "RPBE single point on a slab in our DFT code, with a search for lower electronic states, 2 runs (72 to 76 atoms): 37 to 62 s each on 16 vCPUs (AMD EPYC).", "searches for saddles and their ends with a learned potential, and not DFT (76 atoms): 29 s on one shared H100.", "rev-vdW-DF2 force constants of an adsorbate by finite differences in our DFT code (76 atoms): 538 s on 16 vCPUs (Intel Xeon)."]}